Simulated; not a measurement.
{"formula": "SrBiTaO6", "space_group": "P-31c", "property": "spin–orbit splittings at the band edges", "method": {"name": "r²SCAN with spin–orbit coupling", "program": "dft", "known_error": "In our tests on 11 semiconductors with no atom heavier than tellurium, r²SCAN's split-off energies were typically 5% under the measured ones (in Carrier and Wei, arXiv:cond-mat/0403409), while its gaps are usually too narrow, and its spin splittings have had only one test against measurement (Sakano et al., arXiv:1205.3005)."}, "notes": ["The bands, and so the gap, were made self-consistent with spin–orbit coupling, with no atom moved.", "The crystal has an inversion, which with time reversal keeps every level twofold, so no band's spins are split.", "Coordinates of k are in the reciprocal axes of the conventional cell.", "The remaining notes are on the crystal's structure and ground state.", "The gap in r²SCAN is typically 20 to 30% too narrow, by our tests."], "values": {"r²SCAN_gap_without_the_coupling_eV": 2.15, "r²SCAN_gap_with_the_coupling_eV": 2.18, "valence_top_at": "near k = (0.64, −0.32, 0.47)", "conduction_bottom_at": "Γ", "valence_spin_splitting_meV": 0, "valence_spin_splitting_coefficient_α_eV_Å": 0, "conduction_spin_splitting_meV": 0, "conduction_spin_splitting_coefficient_α_eV_Å": 0}, "structure": {"cell": {"a": 5.475, "c": 10.594}, "sites": [["Sr", "2b", 0, 0, 0], ["Bi", "2c", "1/3", "2/3", 0.25], ["Ta", "2d", "2/3", "1/3", 0.25], ["O", "12i", 0.0145, 0.386, 0.6438]], "relaxed_in": "r²SCAN", "starting_structure": "a calculated one from the Alexandria database"}, "ground_state": {"method": "r²SCAN", "program": "dft", "energy_above_hull_meV_per_atom": 80, "magnetic_order": "none"}, "notes_on_the_results": {"notes": ["Without the coupling, neither edge is a threefold level that lies clear of the other bands, so no split-off energy is given."]}, "run_times": {"this_property": ["r²SCAN+SOC single point with band energies (18 atoms, 48 k-points, with a search for the band edges over many further k-points): 14 s on 16 vCPUs (AMD EPYC)."]}}